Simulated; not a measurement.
{"formula": "ZrCoNiGa", "space_group": "F-43m", "property": "magnetic ground state among collinear orders", "method": {"name": "r²SCAN", "program": "dft", "known_error": "On metals of V to Ni other than oxides and halides in our tests, it told rightly whether a magnet has a net moment or is an antiferromagnet in 82 of 96, made strong magnets' net moments 14% too large on average, and gave moments to 13 of 22 that have no magnetic order. Its competing phases and elements may have used any of our builds. Put on one zero, their energies agreed within 0.13 meV per atom in nine of ten, but about one magnetic run in fifty ended in another state."}, "notes": ["The moments are spins alone, and a site's is that within a sphere whose radius is about 0.4 of its atom's shortest bond.", "The polarisation is averaged over about 0.1 eV.", "Moments that are too large can reverse the polarisation's sign, as they do in iron.", "r²SCAN puts the magnetic metals Cr, Fe and Co too low in energy beside many of their compounds, so one that has been made can seem unstable, most of all where that element is among its competing phases.", "In our tests r²SCAN made most magnetic metals' net moments too large, a few by over half. A weak moment can be several times too large, and even a large one may not be real."], "caution": "Some of these results are doubtful; see the notes after them.", "structure": {"cell": {"a": 6.084}, "sites": [["Zr", "4a", 0, 0, 0], ["Co", "4c", 0.25, 0.25, 0.25], ["Ni", "4d", 0.75, 0.75, 0.75], ["Ga", "4b", 0.5, 0.5, 0.5]], "relaxed_in": "r²SCAN", "starting_structure": "a calculated one from the Open Quantum Materials Database"}, "values": {"magnetic_order": "ferromagnetic", "kind_of_order_is_decided_in_this_method": true, "net_moment_μB_per_formula_unit": 2.0, "magnetisation_T": 0.41, "site_moments_μB": {"Zr": -0.03, "Co": 1.49, "Ni": 0.62}, "spin_polarisation_at_fermi_level_percent": 86, "list_of_orders": [{"order": "parallel spins", "energy_meV_per_magnetic_atom": 0}, {"order": "spins opposed in 2/3 of the Co–Co pairs at 4.30 Å (0.1 μB on Ni)", "energy_meV_per_magnetic_atom": 27}, {"order": "spins opposed in 1/6 of the Co–Ni pairs at 3.04 Å and 1/3 of the Co–Co pairs at 4.30 Å (0.4 μB on Ni)", "energy_meV_per_magnetic_atom": 28}]}, "ground_state": {"method": "r²SCAN", "program": "dft", "energy_above_hull_meV_per_atom": 19}, "notes_on_the_results": {"notes": ["By their coarse meshes of k-points, the list's energies can be several meV off.", "This is the lowest state found from eight collinear starts. The list's distances and energies, per Co or Ni atom, are from rougher runs with fewer k-points, on the structure relaxed from parallel spins. With the two compared states relaxed and with the full k-points, the best other state lies 26 meV per Co or Ni atom higher. The list leaves out further states, from +43 up.", "The minority spin has a gap of 0.50 eV, with the Fermi level within 0.05 eV of its upper edge."]}}